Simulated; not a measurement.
{"property": "capture of carriers at a defect's level", "host": "Hf₀.₅Zr₀.₅O₂ in hafnia's polar orthorhombic form, with Hf and Zr in alternate (001) planes", "formula": "HfZrO4", "space_group": "Pc", "defect": "N on a site of O next to Ta on a site of Hf", "symbol": "N_O–Ta_Hf", "level": "(-1/-2)", "lies_on": "site 3 of O's 4 kinds (2 Hf and 2 Zr at a mean 2.19 Å in the crystal)", "series": ["Capture at the levels of N_O–Ta_Hf in Hf₀.₅Zr₀.₅O₂ in hafnia's polar orthorhombic form, with Hf and Zr in alternate (001) planes", "Capture at the (-1/-2) level of N_O in Hf₀.₅Zr₀.₅O₂ in hafnia's polar orthorhombic form, with Hf and Zr in alternate (001) planes, alone and with a neighbouring defect", "Capture at the (-1/-2) level of Ta_Hf in Hf₀.₅Zr₀.₅O₂ in hafnia's polar orthorhombic form, with Hf and Zr in alternate (001) planes, alone and with a neighbouring defect"], "method": "Every value is calculated by DFT, and not measured, in our plane-wave PAW DFT code. Each is under its method's name: the screened hybrid HSE06; DD-r²SCAN, which is r²SCAN with a share of 1/ε∞ = 0.205 of unscreened exact exchange; the middle-range hybrid HISS; or plain r²SCAN, whose gap is too narrow. The cell has 144 sites, on r²SCAN's lattice, with one mean-value k-point and smooth cutoffs centred on 510 eV (HSE06 and HISS) and 540 eV (DD-r²SCAN and r²SCAN). Each charge's start came from a search of many sites, shapes and spins in r²SCAN and HSE06, on an earlier build. HSE06 relaxed those starts. To find two states that a downhill path joins, one charge's structure is then given the other charge and relaxed. Each method relaxed both states at those spins, and followed each along the line through the minima, with closed shells kept unpolarised. Lower electronic states were searched for at both minima's structures, and not at the other points. The points take a looser SCF tolerance than the default, which moved a test's energy by under 0.2 meV. Where the carrier leaves its orbital on the defect, the difference of the two curves is extended as a straight line. Levels have Kumagai and Oba's correction (Phys. Rev. B 89, 195205), and count from that method's own band edges. The ions beyond the cell are added, as a second vibration that a point charge displaces, to the relaxation energies, Huang–Rhys factors, light, barriers and cross-sections. Cross-sections follow Alkauskas, Yan and Van de Walle (Phys. Rev. B 90, 075202), on each method's anharmonic curves. All take HSE06's electron–phonon coupling with the bands within 26 meV of the edge, uncorrected for the cell's charge, and a point charge's Sommerfeld factor at HSE06's harmonic mean mass. That analysis is by our own code. There is no spin–orbit coupling, dispersion term, vibrational entropy or narrowing of the gap by vibrations.", "lab_check": {"result": "This kind missed most of the marks that were set before it was compared with measurements. Only its levels passed. The figures are HSE06's, mostly for Si, Ge and GaN, and no gate oxide or silicon nitride was checked.", "levels": "Passed in HSE06 and DD-r²SCAN, and missed in the other two. 55 of 57 were found, and missed by 0.13 eV on average (10% of the gap), and by up to 0.67. DD-r²SCAN's missed by 0.13, HISS's by 0.18 and r²SCAN's by 0.28. Differences within a host missed by 0.14 eV, which is 90% of their mean size, though those over 0.2 eV had the right sign in 93% of pairs. The only three in oxides (Ga₂O₃ and ZnO) were all about 0.4 eV too shallow (34 to 71% of their depth). HSE06's gaps of GaN and AlN are 8% too narrow, and the other hybrids' 5 to 16% too wide. Oxides' gaps may be further off.", "relaxation_energies": "Missed. 20 were too large by 0.17 eV on average (53% of the measured mean), as an offset and not a factor, and the other hybrids' were larger still. In GaN about 0.07 eV of that comes from how the measured ones are defined. Changes within a host were good to 28%, and those over 0.1 eV had the right sign in 96% of pairs. Ten phonon energies were 37% too low, largely as they leave out the ions beyond the cell.", "light": "Missed. All 16 energies were too low, by 0.45 eV on average (17%; DD-r²SCAN's missed by 12% and HISS's by 11%) and by up to 1.3 in ZnO, though changes over 0.2 eV within a host all had the right sign. Ten widths in GaN were within 11% on average, but their order was unreliable.", "cross_sections": "Missed badly. 30 of 44 got a value. The 16 that release under three times their relaxation energy were off by a median factor of 10, and by up to 10⁵. The other 14 were off by a median factor of about 6,000, and by up to 10¹⁰ or more, nearly all too low, as were all 7 at attractive centres.", "barriers": "Missed. The cross-sections' own had a value for only 11, which missed by 0.02 eV on average, or as much as their size. Of the 16 classical barriers on the curves, 8 were under 0.1 eV, and the rest were 0.12 to 2.3 eV. So a high barrier or a small cross-section here doesn't show that the real capture is slow."}, "known_error": "A random sample, of 69 levels of 25 defects, was repeated in HSE06 in a cell about twice as large, at one k-point. In gaps over 2 eV the levels moved by 0.3% of the gap on average, the relaxation energies by 1.5% of their mean and the barriers by 5% of theirs. In narrower gaps those were 1.3%, 7% and 27%, the last mostly in a few cases. Cross-sections typically moved under twofold, but at worst by over 10⁵ (in Ge). By the later, fuller set of those repeats, about one in nine distances between the minima, and one in seven Huang–Rhys factors, moved by 10% or more. Searching 26 crossings in all coordinates changed their barriers by about 20% of their mean, and lowered 5 by over 0.1 eV. In a small cell, VASP's HSE06 repeated 172 sums of the two relaxation energies to 0.3% of their mean in the wider gaps, and to 0.5% in the narrower. In one more it ended in another electronic state, and was 55% higher. A barrier that rests on an extended curve is rough. Searching 61 defects again, with three times the random moves, found a lower state at 7 of their 183 stable charges (4%).", "definitions": "Q is the mass-weighted distance along the straight line from the higher charge's minimum (x = 0) to the lower's (x = 1). A charge's relaxation energy is its energy at the other's structure above its own minimum. Its phonon energy is from the cell's curvature along Q about that minimum, and its Huang–Rhys factor counts the phonons in its relaxation. A barrier on the curves is the least classical energy at which the two states meet, with the carrier at its band's edge. Tunnelling or a crossing off the line can make a real activation energy far lower, and a repulsive centre's field adds to it. Marcus's is (released − λ)²/4λ, for the mean relaxation energy λ, where the two are within twofold. A capture is inverted if it releases more than the final charge's relaxation energy. Light's energies are vertical ones, between the level and that band's edge. They're given where they lie in the gap and both charges keep the carrier on the defect, and don't show that it glows. A width is at half height, for a Gaussian. It takes one vibration along the line for all those in the cell, and so is narrower than they would give wherever soft and stiff ones both take part. A cross-section is for direct capture by many phonons alone, into one final structure, and is the coefficient over √(3kT/m), with the density-of-states mass. It leaves out capture through excited or hydrogen-like states, other vibrations, Auger capture and light, so a real one can be far larger. The carrier is taken to be in its band, though many oxides trap holes by themselves. A host's atom between the sites, with an empty site beside it, has sometimes just swung aside by about 1 Å, with its bonds whole. A small v is a vacancy.", "notes_with_values_in_HSE06_unless_they_name_another_method": ["In this host HSE06 traps a hole with no defect, about 0.35 eV from its band's edge. So a defect binds one only by as much as its level is deeper than that.", "Some of these results are doubtful; see the notes after them."], "band_gap_eV": {"HSE06": 5.62, "DD-r²SCAN": 6.33, "HISS": 6.49, "r²SCAN": 4.47}, "level_above_valence_band_eV": {"HSE06": 5.16, "DD-r²SCAN": 5.63, "HISS": 6.02, "r²SCAN": 4.34}, "distance_between_the_minima_u½Å": {"HSE06": 5.25, "DD-r²SCAN": 5.25, "HISS": 5.38, "r²SCAN": 4.93}, "longest_move_of_an_atom_Å": {"HSE06": 0.35, "DD-r²SCAN": 0.33, "HISS": 0.33, "r²SCAN": 0.34}, "part_of_each_relaxation_energy_from_ions_beyond_the_cell_eV": 0.29, "states": [{"charge": -1, "net_spin_μB": 1, "structure_in_HSE06": "One Ta lies on a 7-fold site of Hf, with 1 N at 2.03 Å and 6 O at 2.06 to 2.35 Å. One N lies on a 4-fold site of O, with 1 Ta at 2.03 Å, 2 Zr at 2.09 to 2.19 Å, 1 Hf at 2.21 Å and 5 O at 2.55 to 2.70 Å. Those two atoms are 2.03 Å apart.", "relaxation_energy_eV": {"HSE06": 1.21, "DD-r²SCAN": 1.25, "HISS": 1.38, "r²SCAN": 1.07}, "phonon_energy_meV": {"HSE06": 19, "DD-r²SCAN": 20, "HISS": 22, "r²SCAN": 17}, "Huang_Rhys_factor": {"HSE06": 51.0, "DD-r²SCAN": 52.0, "HISS": 54.0, "r²SCAN": 48.0}}, {"charge": -2, "net_spin_μB": 0, "structure_in_HSE06": "One Ta lies 0.38 Å from a 7-fold site of Hf, with 1 N at 1.98 Å and 5 O at 2.06 to 2.24 Å. One N lies on a 4-fold site of O, with 1 Ta at 1.98 Å, 2 Zr at 2.15 to 2.20 Å, 1 Hf at 2.21 Å and 4 O at 2.59 to 2.69 Å. Those two atoms are 1.98 Å apart. Of the host's other atoms, these have drawn together: O–Zr from 3.23 to 2.62 Å.", "relaxation_is_a_rough_one_from_an_extended_curve_in": "r²SCAN", "relaxation_energy_eV": {"HSE06": 1.12, "DD-r²SCAN": 1.21, "HISS": 1.3, "r²SCAN": 0.81}, "phonon_energy_meV": {"HSE06": 23, "DD-r²SCAN": 24, "HISS": 25, "r²SCAN": 21}, "Huang_Rhys_factor": {"HSE06": 39.0, "DD-r²SCAN": 42.0, "HISS": 44.0, "r²SCAN": 28.0}}], "electron_capture": {"reaction": "N_O–Ta_Hf(-1) + e⁻ → N_O–Ta_Hf(-2)", "centre": "repulsive", "energy_released_eV": {"HSE06": 0.46, "DD-r²SCAN": 0.7, "HISS": 0.48, "r²SCAN": 0.13}, "barrier_on_the_curves_eV": {"DD-r²SCAN": 0.09}, "Marcus's_barrier_eV": {"HSE06": 0.11, "DD-r²SCAN": 0.06, "HISS": 0.14, "r²SCAN": 0.17}, "absorbed_light_that_frees_the_carrier_eV": {"HSE06": 1.67, "DD-r²SCAN": 1.96, "HISS": 1.86, "r²SCAN": 1.2}, "direct_multiphonon_cross_section_at_300_K_cm²": {"HSE06": 4e-19, "DD-r²SCAN": 4.4e-18, "HISS": 3.3e-20, "r²SCAN": 4.6e-20}, "its_range_among_the_hybrids_in_decades": 2.1, "in_HSE06": {"coupling_eV_per_u½Å": 0.01, "coupling_taken_at": "N_O–Ta_Hf(-2)", "Sommerfeld_factor_at_300_K": 0.015, "coefficient_at_300_K_cm³_per_s": 3.5e-12, "cross_section_cm²": {"150 K": 4.3e-21, "450 K": 2.6e-18}, "its_activation_energy_near_300_K_eV": 0.14}}, "hole_capture": {"reaction": "N_O–Ta_Hf(-2) + h⁺ → N_O–Ta_Hf(-1)", "centre": "attractive", "energy_released_eV": {"HSE06": 5.16, "DD-r²SCAN": 5.63, "HISS": 6.02, "r²SCAN": 4.34}, "barrier_on_the_curves_eV": {"HSE06": "over 2.5", "DD-r²SCAN": "over 2.5", "HISS": "over 2.5", "r²SCAN": "over 2.5"}, "Marcus's_barrier_eV": {"HSE06": "over 2.5", "DD-r²SCAN": "over 2.5", "HISS": "over 2.5", "r²SCAN": "over 2.5"}, "emitted_light_eV": {"HSE06": 3.95, "DD-r²SCAN": 4.37, "HISS": 4.63, "r²SCAN": 3.27}, "its_width_at_0_K_eV": {"HSE06": 0.47, "DD-r²SCAN": 0.47, "HISS": 0.48, "r²SCAN": 0.46}, "doubts_on_the_cross_section": "In HSE06 the capture releases over three times its relaxation energy, where one vibration gives far too little, and other routes usually take over. An attractive centre often captures much faster through its hydrogen-like states.", "direct_multiphonon_cross_section_at_300_K_cm²": {"HSE06": "under 1e-24", "DD-r²SCAN": "under 1e-24", "HISS": "under 1e-24", "r²SCAN": "under 1e-24"}, "in_HSE06": {"coupling_eV_per_u½Å": 0.018, "coupling_taken_at": "N_O–Ta_Hf(-2)", "Sommerfeld_factor_at_300_K": 18.0}}, "agreement_between_methods": {"the_level_lies": {"in the gap's upper half": "HSE06, DD-r²SCAN, HISS and r²SCAN"}, "the_lower_barrier_on_the_curves_is": {"the electron's": "HSE06, DD-r²SCAN, HISS and r²SCAN"}, "the_electron's_capture_is": {"not inverted": "HSE06, DD-r²SCAN, HISS and r²SCAN"}, "the_hole's_capture_is": {"inverted": "HSE06, DD-r²SCAN, HISS and r²SCAN"}, "range_of_λ_among_the_hybrids_as_percent_of_its_mean": 14}, "atoms_in_HSE06": {"orbital_that_takes_the_carrier": "By Löwdin's projections at x = 0.5 and one k-point, which can make like atoms differ, it has 46% on Ta1 (mostly d) and 18% on Zr3 (mostly d), and 5% on the half of the atoms that is furthest from the defect.", "bonds_and_near_distances_that_change_most_Å_from_-1_to_-2": ["O6–Ta1 2.353 → 2.883", "O4–Zr5 3.064 → 2.615", "O3–Ta1 2.134 → 2.237", "Zr5–O10 2.161 → 2.259", "Zr3–O9 2.147 → 2.241", "Zr4–O5 2.190 → 2.097"], "columns": "atom | place at x = 0, in Å from the defect's middle | move to x = 1, in Å | moments at x = 0 and 1, in μB | Bader charges likewise", "nearest_atoms": ["Ta1 | -0.48 0.64 0.63 | 0.27 0.06 0.10 | 0.67 0.00 | 2.63 2.32", "N1 | 0.48 -0.64 -0.63 | 0.01 0.05 0.03 | 0.01 0.00 | -1.72 -1.75", "O1 | -0.03 1.65 2.36 | -0.09 -0.01 0.20 | 0.01 0.00 | -1.36 -1.36", "O2 | -1.45 2.30 -0.13 | 0.03 -0.04 0.12 | 0.02 0.00 | -1.37 -1.37", "Zr1 | -0.85 -1.65 -1.88 | -0.03 0.01 0.02 | 0.01 0.00 | 2.69 2.70", "O3 | -1.93 -0.31 1.87 | 0.03 0.01 -0.09 | 0.02 0.00 | -1.38 -1.38", "O4 | 1.14 1.78 -0.18 | -0.13 0.20 -0.26 | 0.03 0.00 | -1.36 -1.38", "Zr2 | 1.70 0.64 -1.91 | 0.00 0.00 -0.05 | 0.02 0.00 | 2.70 2.70", "Hf1 | 2.04 -1.64 0.58 | 0.01 0.03 0.01 | 0.01 0.00 | 2.74 2.71", "O5 | 0.67 -0.75 1.95 | -0.07 -0.12 0.02 | 0.03 0.00 | -1.38 -1.38", "O6 | -2.18 -0.36 -0.66 | -0.16 -0.14 -0.14 | 0.01 0.00 | -1.37 -1.34", "O7 | 0.70 -0.69 -3.24 | -0.01 -0.01 0.01 | 0.00 0.00 | -1.39 -1.39", "O8 | 3.16 -0.30 -0.67 | 0.00 0.02 -0.03 | 0.00 0.00 | -1.39 -1.40", "Zr3 | 1.73 0.67 3.14 | -0.04 0.00 -0.09 | 0.03 0.00 | 2.72 2.48", "Zr4 | -0.90 -1.69 3.15 | -0.03 0.00 -0.01 | 0.02 0.00 | 2.73 2.72", "Zr5 | -0.87 3.32 -1.90 | 0.05 -0.08 0.09 | 0.02 0.00 | 2.73 2.73", "O9 | 1.16 1.70 4.93 | 0.00 0.00 0.04 | 0.00 0.00 | -1.38 -1.38", "O10 | -1.92 4.71 -3.19 | 0.02 -0.02 0.02 | 0.00 0.00 | -1.39 -1.40"]}, "curves_in_HSE06": {"columns": "x | Q in u½Å | the cell's energy in eV above its own minimum, of N_O–Ta_Hf(-1) | of N_O–Ta_Hf(-2). Brackets mark a point that the curve leaves out, as one charge's electrons are changing their state there or before it, and a dash one that wasn't obtained.", "points": ["-1.01 | -5.29 | 2.651 | –", "-0.80 | -4.17 | 1.438 | –", "-0.57 | -2.98 | 0.627 | –", "-0.41 | -2.14 | 0.287 | (1.217)", "0.00 | 0.00 | 0.000 | 0.831", "0.25 | 1.31 | 0.059 | 0.599", "0.50 | 2.62 | 0.207 | 0.333", "0.75 | 3.93 | 0.474 | 0.099", "1.00 | 5.25 | 0.921 | 0.000", "1.31 | 6.87 | 1.798 | 0.197", "1.53 | 8.03 | 2.689 | 0.623", "1.77 | 9.30 | 3.957 | 1.419", "2.02 | 10.59 | 5.577 | 2.619"]}, "host_crystal": {"primitive_cell_Å": ["0.0000 5.0511 0.0000", "-0.0077 0.0000 5.0781", "5.2654 0.0000 -0.0080"], "supercell_matrix": [[-2, 1, -1], [1, -2, -1], [-1, -2, 1]], "nearest_image_Å": 12.5, "means_over_directions_in_r²SCAN": {"optical_permittivity": 4.88, "static_permittivity": 23.6, "mean_longitudinal_optical_phonon_meV": 83}, "masses_of_one_band_and_valley_in_HSE06": {"electron": {"density_of_states": 1.8, "harmonic_mean": 1.8}, "hole": {"density_of_states": 2.5, "harmonic_mean": 1.7}}}, "notes_on_the_results": {"notes_with_values_in_HSE06_unless_they_name_another_method": ["At the other charge's structure N_O–Ta_Hf(-2) has a lower electronic state than the one whose values are given: by 0.27 eV in HSE06 (net spin 2 μB), 0.37 eV in DD-r²SCAN (net spin 2 μB) and 0.42 eV in HISS (net spin 2 μB)."]}, "run_times": ["HSE06 relaxation and search for lower electronic states in our DFT code, 3 runs (144 atoms): 47 to 61 s each on one H100.", "HSE06 in our DFT code: both charges' relaxations, the points of both curves, and the searches for lower electronic states (144 atoms): 282 s on one H100.", "HSE06 relaxation of the perfect supercell, and band edges in the primitive cell, in our DFT code (144 atoms): 24 s on one H200.", "HSE06 electron–phonon couplings with the band edges in our DFT code (144 atoms): 65 s on one H100.", "DD-r²SCAN in our DFT code: both charges' relaxations, the points of both curves, and the searches for lower electronic states (144 atoms): 348 s on one H100.", "DD-r²SCAN relaxation of the perfect supercell, and band edges in the primitive cell, in our DFT code (144 atoms): 24 s on one H200.", "HISS in our DFT code: both charges' relaxations, the points of both curves, and the searches for lower electronic states (144 atoms): 500 s on one H100.", "HISS relaxation of the perfect supercell, and band edges in the primitive cell, in our DFT code (144 atoms): 34 s on one H200.", "r²SCAN in our DFT code: both charges' relaxations, the points of both curves, and the searches for lower electronic states (144 atoms): 1,352 s on 32 vCPUs (AMD EPYC 9755).", "r²SCAN relaxation of the perfect supercell, and band edges in the primitive cell, in our DFT code (144 atoms): 17 s on 32 vCPUs (AMD EPYC)."]}